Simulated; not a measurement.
{"formula": "Ba4Pt", "space_group": "Pm-3m", "property": "optical response and colour of a metal", "method": {"name": "r²SCAN", "program": "dft", "known_error": "In our tests on 21 metals, its reflectance near 633 nm missed the measured one by 4 percentage points in the median, but by 19 to 28 in copper, TiN and AuAl₂, and in an earlier test by 38 in VN."}, "notes": ["The spectrum is that of independent particles, without local fields or spin–orbit coupling. The free electrons' damping isn't calculated, but taken as 0.1 eV. The transitions between bands are smeared by 0.1 eV, and their lifetimes, which would smooth peaks and dips, are left out.", "A reflectance is a flat surface's at normal incidence, and the colour is that of its mirror reflection in daylight. They and ε are means over polarisations. The film is free-standing and has that mean ε, and the sunlight is AM1.5G. The sphere is far smaller than the wavelength, and a value for a range is a mean over photon energy. The dip is the lowest clear local minimum from 390 to 750 nm, and its place is only rough.", "The lowest plasmon is taken as the first energy at which ε₁ rises through zero with an ε₂ under 2, or under 5 if that zero is sharp. The strongest peak of energy loss can lie far higher."], "values": {"unscreened_plasma_energy_of_free_electrons_eV": 2.56, "lowest_plasmon_eV": 6.2, "interband_onset_eV": null, "reflectance_percent": {"450 nm": 35, "550 nm": 55, "633 nm": 59, "650 nm": 57}, "permittivity_at_633_nm": {"ε1": -6.4, "ε2": 12}, "dip_in_reflectance": {"wavelength_nm": 470, "reflectance_percent": 31}, "interband_ε2": {"0.5 eV": 38, "0.75 eV": 23, "1 eV": 18, "1.25 eV": 20, "1.5 eV": 12, "2 eV": 11, "3 eV": 4.8, "5 eV": 2.1}, "plasmonic_quality_−ε1/ε2_at_633_nm": 0.53, "colour_CIELAB": {"L*": 78, "a*": 1, "b*": 20, "C*": 20}, "sunlight_absorbed_by_an_opaque_piece_percent": 49, "daylight_through_a_10_nm_film_percent": 51, "absorption_of_a_small_sphere_in_water_um2_per_um3": {"400 to 700 nm": 37, "700 to 1350 nm": 9.0}, "mean_interband_ε2_from_800_to_2500_nm": 21}, "structure": {"cell": {"a": 6.376}, "sites": [["Ba", "1a", 0, 0, 0], ["Ba", "3c", 0, 0.5, 0.5], ["Pt", "1b", 0.5, 0.5, 0.5]], "relaxed_in": "r²SCAN", "starting_structure": "a calculated one from the Alexandria database"}, "ground_state": {"method": "r²SCAN", "program": "dft", "energy_above_hull_meV_per_atom": 44, "magnetic_order": "none"}, "notes_on_the_results": {"notes": ["The mean ε₁ first rises through zero at 0.43 eV, but with an ε₂ of 39 that is too damped to count as a plasmon. The lowest zero that is sharp, or has little loss, is the plasmon at 6.20 eV.", "Up to 8 eV, the mean ε₂ of the transitions between bands has local peaks of 39 at 0.5 eV, 6.8 at 2.8 eV, 7.6 at 3.6 eV and 3.1 at 4.6 eV. It is already over 1 at 0.3 eV, the lowest energy that is looked at, so no onset is given. A clear window, in which it stays under 1 just above the plasmon, is looked for only where the plasmon lies under 5 eV.", "Between 0.5 and 5 eV, a small sphere of it in water absorbs with its most prominent peak at 3.94 eV, where its cross-section for each volume is 131 μm² per μm³ and ε is −2.5 + 2.9i. The sphere's plasmon needs ε₁ near −3.5 and a small ε₂.", "The remaining notes are on the crystal's structure and ground state.", "Another structure of this formula, one from OQMD in space group P2/m, lies 44 meV per atom below the crystal."]}, "run_times": {"this_property": ["r²SCAN single point with independent-particle optics (5 atoms, 256 k-points, 122 bands, k·p interpolation between the k-points): 2.0 min on 4 vCPUs (Intel Xeon)."]}}